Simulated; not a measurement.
{"formula": "In12Ga4Ir2O15", "space_group": "Pnn2", "property": "band gap", "method": {"name": "HSE06, without phonons or spin–orbit coupling, but for the values that name the coupling", "program": "dft", "known_error": "We have no test on such crystals, and in our tests on nine compounds of Pd, Pt or Ir without moments, none an oxide, fluoride or chloride, HSE06 missed the measured gap by 0.3 eV on average, either way."}, "notes": ["In our tests on eight semiconductors of Ru or Ir, HSE06's gaps were 0.3 eV wider than measured on average, and r²SCAN's were the nearer in six.", "HSE06's band edges were sought on its k-mesh, at points where the ground state's bands lie at or near their edges, and where its own levels pointed to a narrower gap. So a place that symmetry doesn't fix is usually taken from those bands, and is only rough.", "The change that spin–orbit coupling makes to the gap is from HSE06 made self-consistent with it.", "Coordinates of k are in the reciprocal axes of the conventional cell."], "structure": {"cell": {"a": 6.834, "b": 19.623, "c": 7.488}, "sites": [["In", "2a", 0, 0, 0], ["In", "2b", 0, 0.5, 0.4584], ["In", "4c", 0.0248, 0.1341, 0.2451], ["In", "4c", 0.0246, 0.3783, 0.7654], ["In", "4c", 0.0363, 0.1264, 0.7491], ["In", "4c", 0.0424, 0.3684, 0.2227], ["In", "4c", 0.2329, 0.7569, 0.9957], ["Ga", "4c", 0.224, 0.751, 0.4931], ["Ga", "4c", 0.2434, 0.5142, 1.0191], ["Ir", "4c", 0.2315, 0.8922, 0.9971], ["O", "2a", 0, 0, 0.5779], ["O", "4c", 0.0042, 0.8108, 0.5001], ["O", "4c", 0.0421, 0.3011, 0.9892], ["O", "4c", 0.1126, 0.4349, 0.9991], ["O", "4c", 0.2037, 0.5647, 0.2314], ["O", "4c", 0.2222, 0.7046, 0.2784], ["O", "4c", 0.2295, 0.7049, 0.7072], ["O", "4c", 0.2451, 0.5716, 0.8237]], "relaxed_in": "r²SCAN", "starting_structure": "a calculated one from the Materials Project"}, "values": {"band_gap_eV": 2.39, "gap_type": "indirect, but nearly direct", "valence_top_at": "near k = (0.01, 0, 0.28)", "conduction_bottom_at": "Γ", "least_direct_gap_eV": 2.41, "least_direct_gap_at": "Γ", "band_gap_with_spin_orbit_eV": 2.38, "gap_type_with_spin_orbit": "direct, or nearly so", "least_direct_gap_with_spin_orbit_eV": 2.38}, "ground_state": {"method": "r²SCAN", "program": "dft", "energy_above_hull_meV_per_atom": 0, "band_gap_eV": 1.84, "band_gap_with_spin_orbit_eV": 1.83, "magnetic_order": "none"}, "notes_on_the_results": {"notes": ["At their nearest, the two edges' k-points lie 0.24 Å⁻¹ apart."]}, "run_times": {"this_property": ["HSE06 single point with band energies, 2 runs (66 atoms, 9 k-points): 64 s (bands at 1 k-point) and 69 s (bands at 2 k-points) on 32 vCPUs (AMD EPYC).", "HSE06+SOC single point with band energies (66 atoms, 9 k-points, bands at 1 k-point): 11 min on 32 vCPUs (AMD EPYC).", "Together these used 6.8 vCPU-hours."]}}